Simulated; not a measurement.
{"formula": "PbUSn2S6", "space_group": "R3", "property": "refractive index and optical absorption", "method": {"name": "r²SCAN+rVV10 by independent particles, moved to HSE06's gap, without excitons, local fields, phonons or spin–orbit coupling", "program": "dft", "known_error": "In our tests on 54 crystals with direct gaps over 1.2 eV, it missed the refractive index measured below the gap by 3% on average, while Abbe numbers were about a quarter too high, and absorption near the edge was often only half the measured."}, "notes": ["The onsets share the error of HSE06's gap. In our three tests on gaps that end in an empty f level, HSE06 without spin–orbit coupling lay 0 to 1.1 eV above the measured optical gap.", "Coordinates of k are in the reciprocal axes of the conventional cell.", "The remaining notes are on the crystal's structure and ground state.", "The ground state's two gaps alone don't show whether spin–orbit coupling has inverted the bands.", "Without spin–orbit coupling, the gap in r²SCAN+rVV10 of a compound of Pb, Bi or Po can be far wider than the real one, as it is in PbTe and Bi₂Te₃.", "With spin–orbit coupling a gap in r²SCAN+rVV10 is usually too narrow, unless the bands are inverted, so it needn't be nearer the real one than the gap without."], "caution": "Some of these results are doubtful; see the notes after them.", "structure": {"cell": {"a": 7.084, "c": 18.195}, "sites": [["Pb", "3a", 0, 0, 0], ["U", "3a", 0, 0, 0.4869], ["Sn", "3a", 0, 0, 0.2854], ["Sn", "3a", 0, 0, 0.7961], ["S", "9b", 0.0033, 0.3793, 0.2241], ["S", "9b", 0.0155, 0.7244, 0.3958]], "relaxed_in": "r²SCAN+rVV10", "starting_structure": "a calculated one from the Alexandria database"}, "values": {"refractive_index_at_long_wavelengths": 3.27, "electronic_permittivity": 10.7, "refractive_index_at_589_nm": 4.02, "refractive_index_at_589_nm_by_polarisation": {"across c": 4.24, "along c": 3.54}, "birefringence_at_long_wavelengths": 0.291, "birefringence_at_589_nm": 0.696, "abbe_number": null, "onset_of_direct_absorption_at_1_per_μm_eV": 1.54, "onset_above_band_gap_eV": 0.27, "onset_of_direct_absorption_at_10_per_μm_eV": 1.86, "direct_absorption_at_589_nm_per_μm": 48, "efficiency_of_an_ideal_solar_cell_0.5_μm_thick_by_direct_absorption_percent": 24.8}, "ground_state": {"method": "r²SCAN+rVV10", "program": "dft", "energy_above_hull_meV_per_atom": 153, "magnetic_order": "none"}, "notes_on_the_results": {"notes": ["Every transition is moved up by 0.87 eV, which makes the least direct gap 1.48 eV, as in HSE06. The band gap in HSE06 is 1.27 eV, and without phonons nothing is absorbed between the two.", "The transition across r²SCAN+rVV10's least direct gap, at the zone-boundary point k = (0, 0, 1.5), is forbidden or nearly so: its Kane energy 2|p|²/m is under 0.01 eV. The first transition at that point whose mean Kane energy is 1 eV or more lies 2.31 eV higher.", "The polarisations' onsets lie close together: their spread, from where one reaches 1 per μm to where all do, is 0.02 eV.", "Up to 8 eV, the mean ε₂, smoothed by 0.1 eV, has peaks of 13 at 2.1 eV, 9.5 at 2.6 eV, 12 at 4.0 eV and 14 at 5.5 eV.", "Light of 589 nm lies above the direct gap, so the index there is the real part of a complex one, which we haven't tested and which can change fast with the wavelength. The mean index doesn't rise from 656 nm to 486, where it is 4.73 and 3.60, so it has no Abbe number.", "Sunlight (AM1.5G) offers 36.6 mA/cm² above the band gap of 1.27 eV, of which a film 500 nm thick on a mirror, with no reflection at its front, absorbs 27.8 by direct transitions. With only the radiative loss of a perfect absorber with that gap, a film's efficiency would be 24.8%. That is as uncertain as the absorption near the edge.", "The shift exceeds the gap that it corrects, so the strength of the absorption near the edge is uncertain. With an empty 5f shell, the real absorption can begin far under HSE06's gap. UO₃'s begins about 1 eV under it (Wei et al., Chem. Sci. 16, 6744, 2025), and uranyl salts absorb from 2.5 eV (Skrodzki et al., Sci. Rep. 8, 11629, 2018), though our HSE06 gives UO₂F₂ a gap of 5.0 eV. If p, d or f levels of Pb and uranium form a band edge, spin–orbit coupling mixes them, which can brighten a weak or forbidden transition, though not one that parity forbids. r²SCAN+rVV10 misplaces the f levels of uranium, so the transitions from or to them are unreliable.", "Spin–orbit coupling, which is left out, narrows the least direct gap by 0.32 eV, and may move the onsets by as much. A solar cell's efficiency could be far from this one."]}, "run_times": {"this_property": ["HSE06 single point with band energies (10 atoms, 4×4×4 k-mesh, bands at 1 k-point): 2.6 min on 16 vCPUs (Intel Xeon).", "r²SCAN+rVV10 single point with independent-particle optics (10 atoms, 5×5×5 k-mesh, 106 bands, k·p interpolation between the k-points): 85 s on 4 vCPUs (Intel Xeon).", "r²SCAN+rVV10 single point with independent-particle optics (10 atoms, 5×5×5 k-mesh, 1 k-point for the optics, 28 empty bands): 86 s on 4 vCPUs (Intel Xeon).", "Together these used 53 vCPU-minutes."]}}